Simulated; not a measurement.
{"formula": "HfNb2Mo8", "space_group": "C2/m", "property": "relaxed structure and formation energy", "method": {"name": "r²SCAN", "program": "dft", "known_error": "On alloys and other crystals with few anions or none in our tests, it missed measured formation enthalpies by 0.05 eV per atom and volumes by 1.5% on average. Its competing phases and elements may have used any of our builds. Put on one zero, their energies agreed within 0.13 meV per atom in nine of ten, but about one magnetic run in fifty ended in another state."}, "notes": ["A learned potential took the relaxation's first steps, and DFT finished it. No distortion of lower symmetry was looked for, except any that an order of spins or orbitals brings, so the crystal may be unstable against one.", "The values with spin–orbit coupling rest on a further run, with no atom moved. All the others leave it out.", "The hull is built from a list of measured and predicted phases of these elements, in the same method. Most of those were relaxed by a learned potential and then loosely by DFT, which in a few left the potential's cell as it was.", "In our tests the cohesive energies of 22 transition metals missed by 0.4 eV per atom on average, and a compound carries its elements' errors in proportion.", "The states at the Fermi level are averaged over about 0.1 eV.", "A label such as Mo1 counts that element's sites, in the structure's order.", "The formation energy is relative to hcp Hf, bcc Nb and bcc Mo.", "Our list of phases has no other structure of this formula, so none was compared."], "values": {"formation_energy_eV_per_atom": -0.071, "energy_above_hull_meV_per_atom": 39, "cohesive_energy_eV_per_atom": 5.91, "band_gap_eV": 0.0, "states_at_fermi_level_per_eV_per_atom": 0.49, "unenhanced_sommerfeld_coefficient_mJ_per_K2_per_mol_of_atoms": 1.17, "density_g_per_cm3": 10.41, "volume_Å3_per_atom": 16.42, "magnetic_order": "none", "formation_energy_with_spin_orbit_eV_per_atom": -0.072, "band_gap_with_spin_orbit_eV": 0.0, "states_at_fermi_level_with_spin_orbit_per_eV_per_atom": 0.5, "dimensions_of_bonding": 3, "is_polar": false, "nearest_neighbours_Å": {"Mo–Mo": 2.71, "Nb–Mo": 2.72, "Hf–Mo": 2.81}, "neighbours": {"Hf": "12 Mo at 2.81 to 3.19 Å and 2 Hf at 3.20 Å", "Nb": "10 Mo at 2.72 to 3.24 Å and 4 Nb (2 at 2.83 and 2 at 3.20 Å)", "Mo1": "10 Mo (6 at 2.71 to 2.78 and 4 at 3.17 to 3.23 Å), 3 Nb (2 at 2.81 and 1 at 3.24 Å) and 1 Hf at 3.19 Å", "Mo2": "10 Mo (6 at 2.74 to 2.80 and 4 at 3.20 to 3.23 Å), 3 Nb (2 at 2.77 and 1 at 3.15 Å) and 1 Hf at 3.17 Å", "Mo3": "3 Nb (2 at 2.72 and 1 at 3.22 Å), 9 Mo (4 at 2.74 to 2.78 and 5 at 3.20 to 3.30 Å) and 2 Hf at 2.81 Å", "Mo4": "11 Mo (6 at 2.71 to 2.76 and 5 at 3.10 to 3.30 Å), 2 Hf at 2.84 Å and 1 Nb at 3.14 Å"}, "lowest_mixture_of_other_formulas": [{"formula": "NbMo3", "space_group": "Fm-3m", "share_of_atoms": 0.727, "formation_energy_eV_per_atom": -0.089, "structure_is_from": "OQMD"}, {"formula": "HfMo2", "space_group": "Fd-3m", "share_of_atoms": 0.273, "formation_energy_eV_per_atom": -0.166, "structure_is_from": "the Materials Project"}], "energy_above_that_mixture_meV_per_atom": 39}, "structure": {"cell": {"a": 16.355, "b": 3.195, "c": 7.163, "beta": 105.24}, "sites": [["Hf", "2a", 0, 0, 0], ["Nb", "4i", 0.2724, 0, 0.3576], ["Mo", "4i", 0.0894, 0, 0.4528], ["Mo", "4i", 0.1801, 0, 0.9116], ["Mo", "4i", 0.3608, 0, 0.8155], ["Mo", "4i", 0.453, 0, 0.2819]], "relaxed_in": "r²SCAN", "before_relaxation": {"source": "a calculated one from the Alexandria database", "space_group": "C2/m", "cell": {"a": 16.409, "b": 3.211, "c": 7.186, "beta": 105.19}, "sites": [["Hf", "2a", 0, 0, 0], ["Nb", "4i", 0.2725, 0, 0.358], ["Mo", "4i", 0.0894, 0, 0.4529], ["Mo", "4i", 0.1802, 0, 0.9115], ["Mo", "4i", 0.3612, 0, 0.8159], ["Mo", "4i", 0.4531, 0, 0.2813]]}}, "notes_on_the_results": {"notes": ["No lower state came from starting with parallel spins."]}, "run_times": {"relaxation_and_ground_state": ["The learned potential PET-MAD, first guess at the structure, which DFT may not use (11 atoms): 10 s on 4 vCPUs (AMD EPYC).", "r²SCAN single point, 2 runs (11 atoms): 26 s (192 k-points, light settings) and 32 s (60 k-points, spin-polarised) on 4 vCPUs (Intel Xeon).", "r²SCAN single point, 3 runs (11 atoms): from 8 s to 8 s (both of those: 192 k-points, spin-polarised, light settings) on 16 vCPUs (AMD EPYC), summing to 24 s.", "r²SCAN relaxation, 2 runs (11 atoms): 18 s (240 k-points, 7 steps) and 18 s (560 k-points, 5 steps) on 16 vCPUs (AMD EPYC).", "r²SCAN single point with band energies (11 atoms, 288 k-points, bands at 386 k-points): 21 s on 16 vCPUs (AMD EPYC).", "r²SCAN single point with density of states (11 atoms, 108 k-points, 864-point k-mesh for the density of states): 11 s on 16 vCPUs (AMD EPYC).", "r²SCAN+SOC single point with density of states (11 atoms, 108 k-points, 864-point k-mesh for the density of states): 37 s on 16 vCPUs (AMD EPYC).", "Together these used 39 vCPU-minutes."]}}